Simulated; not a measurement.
{"formula": "CaZrO3", "space_group": "R-3", "property": "phonon spectrum", "method": {"name": "harmonic phonons by finite displacements in r²SCAN", "program": "The DFT code for the forces and phonopy 4.13 for the interpolation, with our own scripts for the force constants and sums", "known_error": "In our tests of r²SCAN on insulators without moments, the highest optical frequency at Γ, without any longitudinal shift, was typically 1.3% from the measured one (91 crystals) and the entropy at 298 K 1.2% (62), with nine in ten within about 6 and 4%, but one soft polar mode was 30% too low."}, "notes": ["The force constants are from frozen waves at 4 distinct wavevectors, on a superlattice that is at least 11 Å across.", "The LO–TO splitting is from Born charges and ε∞ found by perturbation theory with r²SCAN.", "The optical frequencies at Γ are without the shift of the longitudinal modes.", "The sums over the modes are given whether or not the crystal survives to each temperature, and leave out anharmonicity and thermal expansion.", "An instability between the calculated wavevectors could be missed, as could a weak one to a uniform strain.", "The Debye temperature is that of a Debye spectrum with the same mean frequency, and can lie far from the usual one, which rests on the sound waves.", "The dispersion's lines are in the reciprocal axes of the conventional cell, and run from Γ up to the wave that doubles the primitive cell. A point with * is interpolated, which is least sure for the lowest branches, and can make a real mode imaginary. At ζ = 0 the longitudinal modes have their shift for that direction.", "Wavevectors q are in the reciprocal axes of the conventional cell.", "The remaining notes are on the crystal's structure and ground state.", "The gap in r²SCAN is typically 20 to 30% too narrow, by our tests."], "values": {"has_imaginary_modes": false, "highest_frequency_cm-1": 695, "optical_frequencies_at_gamma_cm-1": [162, 212, 212, 232, 236, 236, 241, 253, 253, 291, 291, 296, 296, 303, 324, 389, 389, 428, 437, 437, 451, 482, 482, 542, 542, 641, 654], "highest_longitudinal_frequency_at_gamma_cm-1": 695, "frequencies_at_zone_boundary_cm-1": {"q = (1/2, 0, 1/2)": [85, 110, 118, 148, 153, 165, 227, 229, 237, 242, 262, 271, 281, 286, 288, 290, 326, 365, 391, 413, 414, 437, 444, 462, 495, 531, 577, 607, 668, 679], "q = (0, 1/2, 1)": [99, 120, 127, 142, 155, 187, 199, 206, 212, 233, 253, 253, 283, 289, 304, 324, 337, 347, 395, 401, 417, 425, 466, 477, 529, 533, 543, 598, 663, 665], "q = (0, 0, 3/2)": [100, 100, 129, 148, 148, 152, 212, 258, 258, 259, 259, 259, 289, 300, 300, 301, 301, 343, 366, 366, 447, 447, 461, 491, 491, 536, 536, 591, 651, 685]}, "dispersion_cm-1": {"(ζ, 0, 0)": {"ζ = 0": [0, 0, 0, 162, 212, 213, 232, 236, 236, 241, 253, 253, 291, 291, 296, 303, 324, 351, 389, 428, 437, 437, 445, 451, 482, 542, 542, 641, 654, 695], "ζ = 3/4*": [80, 106, 134, 140, 156, 177, 209, 221, 243, 249, 257, 267, 282, 293, 301, 308, 323, 344, 380, 399, 426, 439, 458, 490, 503, 522, 550, 606, 651, 680], "ζ = 3/2": [99, 120, 127, 142, 155, 187, 199, 206, 212, 233, 253, 253, 283, 289, 304, 324, 337, 347, 395, 401, 417, 425, 466, 477, 529, 533, 543, 598, 663, 665]}, "(ζ, ζ, 0)": {"ζ = 0": [0, 0, 0, 162, 212, 213, 232, 236, 236, 241, 253, 253, 291, 291, 296, 303, 324, 351, 389, 428, 437, 437, 445, 451, 482, 542, 542, 641, 654, 695], "ζ = 1/3*": [108, 116, 124, 133, 154, 157, 199, 215, 235, 244, 260, 278, 283, 293, 299, 309, 336, 347, 392, 402, 422, 431, 436, 458, 513, 535, 581, 595, 666, 672], "ζ = 1/2": [99, 120, 127, 142, 155, 187, 199, 206, 212, 233, 253, 253, 283, 289, 304, 324, 337, 347, 395, 401, 417, 425, 466, 477, 529, 533, 543, 598, 663, 665]}, "(0, 0, ζ)": {"ζ = 0": [0, 0, 0, 162, 212, 212, 232, 236, 236, 253, 253, 291, 291, 296, 296, 300, 303, 325, 389, 389, 437, 437, 451, 482, 482, 542, 542, 599, 641, 686], "ζ = 3/4*": [62, 62, 100, 156, 177, 177, 215, 253, 253, 259, 259, 273, 287, 287, 305, 305, 307, 333, 375, 375, 444, 444, 456, 487, 487, 539, 539, 594, 647, 685], "ζ = 3/2": [100, 100, 129, 148, 148, 152, 212, 258, 258, 259, 259, 259, 289, 300, 300, 301, 301, 343, 366, 366, 447, 447, 461, 491, 491, 536, 536, 591, 651, 685]}}, "density_of_states": {"bin_width_cm-1": 40, "percent_of_modes": [0, 1, 6, 8, 5, 9, 11, 12, 6, 4, 9, 6, 4, 5, 3, 2, 5, 1]}, "mean_frequency_cm-1": 340, "mean_frequency_by_element_cm-1": {"Ca": 227, "Zr": 231, "O": 413}, "debye_temperature_of_the_mean_frequency_K": 651, "widest_gap_cm-1": 0, "zero_point_energy_meV_per_atom": 63.2, "vibrational_free_energy_meV_per_atom": {"50 K": 63, "100 K": 62, "200 K": 54, "298 K": 38, "600 K": -47, "1000 K": -217}, "vibrational_entropy_J_per_K_mol_atoms": {"50 K": 0.8, "100 K": 3.9, "200 K": 11.9, "298 K": 19.0, "600 K": 34.2, "1000 K": 46.4}, "isochoric_heat_capacity_J_per_K_mol_atoms": {"50 K": 2.2, "100 K": 7.5, "200 K": 15.6, "298 K": 19.6, "600 K": 23.4, "1000 K": 24.3}, "isochoric_specific_heat_at_298_K_J_per_g_K": 0.547, "mean_on_site_force_constant_N_per_m": {"Ca": 138, "Zr": 382, "O": 182}, "rms_displacement_along_one_axis_at_298_K_Å": {"Ca": 0.079, "Zr": 0.064, "O": 0.081}, "rms_displacement_along_one_axis_at_0_K_Å": {"Ca": 0.046, "Zr": 0.033, "O": 0.056}, "rms_displacement_by_axis_at_298_K_Å": {"Ca": {"c": 0.079, "perpendicular to c": 0.079}, "Zr": {"c": 0.069, "perpendicular to c": 0.061}, "O": {"c": 0.083, "perpendicular to c": 0.08}}}, "measured": ["Measured on CaZrO3 (perovskite, Pnma): heat capacity 96.57 J/(mol K) (298.15 K).", "Measured on CaZrO3 (Pnma): heat capacity 99.2 J/(mol K) (300 K).", "Measured on CaZrO3 (Pnma): heat capacity 23.88 cal/(mol K) (298 K).", "Measured on CaZrO3 (Pnma): standard entropy 100.08 J/(mol K), or 20.016 J/(K·mol of atoms) (298 K).", "Measured on CaZrO3 (Pnma): standard entropy 100.08 J/(mol K) (298 K).", "Measured on CaZrO3 (perovskite, Pnma): standard entropy 100.08 J/(mol K) (298.15 K)."], "structure": {"cell": {"a": 5.58, "c": 15.2}, "sites": [["Ca", "6c", 0, 0, 0.1387], ["Zr", "6c", 0, 0, 0.3514], ["O", "18f", 0.0214, 0.3903, 0.923]], "relaxed_in": "r²SCAN", "starting_structure": "a calculated one from the Open Quantum Materials Database"}, "ground_state": {"method": "r²SCAN", "program": "dft", "energy_above_hull_meV_per_atom": 17, "magnetic_order": "none"}, "notes_on_the_results": {"notes": ["The zone's boundary is listed only where a wave doubles the cell. The softest mode there has 50% of its kinetic energy on Zr, 32% on O and 19% on Ca, and moves the atoms mostly perpendicular to c. O moves furthest.", "The spectrum has no gap wider than 6 cm⁻¹.", "The remaining notes are on the crystal's structure and ground state.", "The crystal lies 17 meV per atom above another structure of this formula, a measured one (COD 1532747) in space group Pnma."]}, "run_times": {"this_property": ["r²SCAN single point, 48 runs: from 7 s (10 atoms, 4×4×4 k-mesh) to 25 s (20 atoms, 32 k-points) on 4 vCPUs (AMD EPYC), summing to 15 min.", "r²SCAN DFPT permittivity and Born charges with their ground state (10 atoms, 4×4×4 k-mesh, further k-points of its own for the field's response): 7 s on 16 vCPUs (AMD EPYC).", "phonopy, phonon spectrum and thermal properties from given force constants (10 atoms): 5 s on 4 vCPUs (Intel Xeon).", "phonopy, phonon density of states from given force constants (10 atoms): 4 s on 4 vCPUs (Intel Xeon).", "phonopy, phonon dispersion from given force constants (10 atoms): 2 s on 4 vCPUs (Intel Xeon).", "Together these used 62 vCPU-minutes."]}}